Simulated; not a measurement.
{"formula": "ZrNbCr", "space_group": "Imma", "property": "magnetic ground state among collinear orders", "method": {"name": "r²SCAN", "program": "dft", "known_error": "On metals of V to Ni other than oxides and halides in our tests, it told rightly whether a magnet has a net moment or is an antiferromagnet in 82 of 96, made strong magnets' net moments 14% too large on average, and gave moments to 13 of 22 that have no magnetic order. Its competing phases and elements may have used any of our builds. Put on one zero, their energies agreed within 0.13 meV per atom in nine of ten, but about one magnetic run in fifty ended in another state."}, "notes": ["The moments are spins alone, and a site's is that within a sphere whose radius is about 0.4 of its atom's shortest bond.", "r²SCAN puts the magnetic metals Cr, Fe and Co too low in energy beside many of their compounds, so one that has been made can seem unstable, most of all where that element is among its competing phases.", "Plain r²SCAN's moments in the antiferromagnetic metals that we tested were about right where the measured ones are large, but 1 to 2 μB too high where those are about 2 μB or less. Plain r²SCAN also gives moments, small or large, to many metals that have no magnetic order.", "r²SCAN's large moments on Cr made several metals' volumes over 5% too large in our tests."], "caution": "Some of these results are doubtful; see the notes after them.", "structure": {"cell": {"a": 5.35, "b": 5.454, "c": 7.579}, "sites": [["Zr", "4e", 0, 0.25, 0.6223], ["Nb", "4a", 0, 0, 0], ["Cr", "4c", 0.25, 0.25, 0.25]], "relaxed_in": "r²SCAN", "starting_structure": "a calculated one from the Alexandria database"}, "values": {"magnetic_order": "antiferromagnetic", "kind_of_order_is_decided_in_this_method": true, "net_moment_μB_per_formula_unit": 0.0, "site_moments_μB": {"Cr": [2.58, -2.58]}, "list_of_orders": [{"order": "the ground state's order (spins opposed in all of the Cr–Cr pairs at 2.68 Å and none at 4.67 Å)", "energy_meV_per_magnetic_atom": -214}, {"order": "spins opposed in all of the Cr–Cr pairs at 2.68 Å and all at 4.67 Å", "energy_meV_per_magnetic_atom": -201}, {"order": "spins opposed in all of the Cr–Cr pairs at 2.68 Å and half at 4.67 Å", "energy_meV_per_magnetic_atom": -181}, {"order": "spins opposed in half of the Cr–Cr pairs at 2.68 Å and half at 4.67 Å", "energy_meV_per_magnetic_atom": -80}, {"order": "parallel spins", "energy_meV_per_magnetic_atom": 0}]}, "ground_state": {"method": "r²SCAN", "program": "dft", "energy_above_hull_meV_per_atom": 92}, "notes_on_the_results": {"notes": ["By their coarse meshes of k-points, the list's energies can be several meV off.", "Spins are opposed in all of the Cr–Cr pairs at 2.68 Å. The spins form alternating (100) layers, 2.7 Å apart.", "This is the lowest state found from 21 collinear starts. The list's distances and energies, per Cr, are from rougher runs with fewer k-points, on one structure close to the final one. With the two compared states relaxed and with the full k-points, this state lies 131 meV per Cr below parallel spins. The list leaves out further states, from +12.7 up."]}}